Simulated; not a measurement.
{"formula": "MgCdSe2", "space_group": "P-4m2", "property": "Seebeck coefficient against doping and temperature", "of": {"carriers": "holes"}, "method": {"name": "Boltzmann equation at a constant relaxation time, on HSE06's bands with spin–orbit coupling, as our own script fitted them to its levels and r²SCAN's", "program": "The DFT code and BoltzTraP2 26.3.1"}, "notes": ["BoltzTraP2 interpolated the bands from 166 k-points that symmetry leaves distinct, and misses further points near the edges by about 1 meV.", "Each mass is that of one parabolic band with as many holes and the same conductivity or Seebeck coefficient.", "The values without an axis are for grains of all orientations side by side.", "While one sign of carrier conducts, the coefficient depends on how the relaxation time changes with energy, and not on its length. The second set of values has scattering in proportion to the density of states, which in doped crystals missed measurements by more, nearly always falling short, and sometimes had the wrong sign.", "Doping only moves the Fermi level in the static crystal's bands, which is crude at 10²¹ per cm³. Phonon drag and polarons are left out, and whether the crystal can be so doped or so heated isn't calculated.", "The remaining notes are on the crystal's structure and ground state.", "The gap in r²SCAN+rVV10 is typically 20 to 30% too narrow, by our tests."], "caution": "Some of these results are doubtful; see the notes after them.", "values": {"net_doping_per_cm3": [1e+18, 1e+19, 1e+20, 1e+21], "seebeck_coefficient_microvolt_per_K": {"300 K": [524, 333, 168, 58], "600 K": [649, 452, 263, 113], "900 K": [719, 521, 327, 158]}, "seebeck_coefficient_with_scattering_by_density_of_states_microvolt_per_K": {"300 K": [400, 216, 96, 24], "600 K": [546, 351, 176, 53], "900 K": [622, 424, 235, 84]}, "seebeck_coefficient_by_axis_microvolt_per_K": {"a": {"300 K": [519, 328, 167, 58], "600 K": [648, 450, 262, 113], "900 K": [720, 522, 329, 162]}, "c": {"300 K": [538, 345, 171, 59], "600 K": [652, 455, 264, 111], "900 K": [716, 518, 323, 150]}}, "conductivity_over_relaxation_time_1e18_per_ohm_m_s": {"300 K": [0.028, 0.28, 2.7, 24], "600 K": [0.026, 0.26, 2.5, 23], "900 K": [0.024, 0.24, 2.4, 22]}, "conductivity_over_relaxation_time_by_axis_1e18_per_ohm_m_s": {"a": {"300 K": [0.031, 0.3, 2.8, 25], "600 K": [0.027, 0.27, 2.7, 24], "900 K": [0.025, 0.25, 2.5, 23]}, "c": {"300 K": [0.024, 0.24, 2.4, 21], "600 K": [0.023, 0.23, 2.3, 21], "900 K": [0.021, 0.21, 2.1, 19]}}, "fermi_level_below_the_valence_band_top_eV": {"300 K": [-0.08, -0.02, 0.06, 0.22], "600 K": [-0.24, -0.12, 0.01, 0.21], "900 K": [-0.42, -0.24, -0.06, 0.18]}, "conductivity_mass_in_electron_masses": {"300 K": [0.99, 1.0, 1.1, 1.2], "600 K": [1.1, 1.1, 1.1, 1.2], "900 K": [1.2, 1.2, 1.2, 1.3]}, "seebeck_mass_in_electron_masses": {"300 K": [1.3, 1.3, 1.6, 2.0], "600 K": [1.7, 1.7, 1.7, 2.1], "900 K": [1.9, 1.9, 2.0, 2.2]}, "highest_power_factor_over_relaxation_time_1e10_W_per_m_K2_s": {"300 K": 8.5, "600 K": 29, "900 K": 55}, "doping_at_that_power_factor_per_cm3": {"300 K": 3e+20, "600 K": 1e+21, "900 K": 1e+21}, "seebeck_coefficient_at_that_power_factor_microvolt_per_K": {"300 K": 108, "600 K": 113, "900 K": 158}, "gap_of_these_bands_eV": 2.36}, "structure": {"cell": {"a": 4.263, "c": 5.982}, "sites": [["Mg", "1a", 0, 0, 0], ["Cd", "1c", 0.5, 0.5, 0.5], ["Se", "2g", 0, 0.5, 0.2389]], "relaxed_in": "r²SCAN+rVV10", "starting_structure": "a calculated one, made by putting other elements into a structure from the Materials Project or the Crystallography Open Database and relaxing it with the learned potential PET-OMat"}, "ground_state": {"method": "r²SCAN+rVV10", "program": "dft", "energy_above_hull_meV_per_atom": 14, "magnetic_order": "none"}, "notes_on_the_results": {"notes": ["The bands are r²SCAN's, corrected by a fit to HSE06's own levels at 60 k-points. Near the edges the fit misses a point that is left out of it by about 1 meV, on average.", "The bands have a gap of 2.36 eV, against a gap of 1.98 eV in r²SCAN with spin–orbit coupling.", "Within 0.3 eV of their top, the valence bands have maxima at Γ (one valley) and at Γ (one valley, 0.06 eV lower).", "The highest power factor is sought among the dopings of 10¹⁷ to 10²¹ per cm³ that give the coefficient the carriers' own sign, and leave the Fermi level within 0.5 eV of the gap. At 600 and 900 K it is still rising at one of those limits."], "on_the_method": {"known_error": "In our only tests with gaps over 1 eV in r²SCAN, on three oxides and TiCoSb, whose gaps reach 2.2 eV, it fell short of all 14 measured coefficients, typically by a third."}}, "run_times": {"this_property": ["r²SCAN single point, 2 runs (4 atoms): 6 s (96 k-points) and 6 s (360 k-points) on 4 vCPUs.", "r²SCAN single point with band energies, 2 runs (4 atoms, 96 k-points): 7 s (bands at 78 k-points) and 9 s (bands at 3 k-points) on 4 vCPUs (Intel Xeon).", "r²SCAN+SOC single point with band energies, 6 runs (4 atoms, 96 k-points): from 9 s (bands at 1 k-point) to 20 s (bands at 48 k-points) on 4 vCPUs (AMD EPYC), summing to 80 s.", "r²SCAN+SOC single point with band energies (4 atoms, 96 k-points, bands at 87 k-points): 15 s on 16 vCPUs (AMD EPYC).", "Gaussian-process model of a hybrid's correction to the bands, 3 runs: 1 to 2 s each on 4 vCPUs (AMD EPYC), summing to 4 s.", "HSE06+SOC single point with band energies, 2 runs (4 atoms, 54 k-points, light settings): 46 s (bands at 20 k-points) and 91 s (bands at 28 k-points) on 16 vCPUs (AMD EPYC).", "BoltzTraP2, band interpolation and Boltzmann transport (4 atoms, 10 bands, 166 irreducible k-points): 13 s on 4 vCPUs (AMD EPYC).", "BoltzTraP2, band interpolation and search for valleys (4 atoms, 10 bands, 166 irreducible k-points): 9 s on 4 vCPUs (AMD EPYC).", "Together these used 49 vCPU-minutes."]}}